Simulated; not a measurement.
{"formula": "C16H13IOSe", "space_group": "P-1", "property": "relaxed structure and formation energy", "method": {"name": "r²SCAN+rVV10", "program": "dft", "known_error": "On molecular and organic crystals with hydrogen in our tests, none with a Hubbard U, it put 14 formation energies 0.1 eV per atom below their measured enthalpies, and made volumes 5% too small, on average. Its competing phases and elements may have used any of our builds. Put on one zero, their energies agreed within 0.13 meV per atom in nine of ten, but about one magnetic run in fifty ended in another state."}, "notes": ["The values with spin–orbit coupling rest on a further run, with no atom moved. All the others leave it out.", "The hull is built from a list of measured and predicted phases of these elements, in the same method. Most of those were relaxed by a learned potential and then loosely by DFT, which in a few left the potential's cell as it was.", "The formation energy leaves out zero-point energy, which matters with so much hydrogen.", "The cohesive energy is relative to free atoms, and not to free molecules.", "An organic compound can lie far above the hull and still keep, since its bonds change only over high barriers.", "The groups are judged by their atoms' distances, and leave out bonds to metals.", "A label such as C1 counts that element's sites, in the structure's order.", "Our list of phases has no other structure of this formula, so none was compared.", "In a crystal of molecules, the gap in r²SCAN+rVV10 was typically 35 to 45% narrower than by G₀W₀ in our tests."], "structure": {"cell": {"a": 8.299, "b": 9.143, "c": 10.609, "alpha": 85.6, "beta": 69.23, "gamma": 67.3}, "sites": [["C", "2i", 0.0528, 0.0313, 0.2847], ["C", "2i", 0.1389, 0.9077, 0.353], ["C", "2i", 0.1588, 0.1039, 0.1908], ["C", "2i", 0.2251, 0.5589, 0.1847], ["C", "2i", 0.23, 0.5549, 0.5775], ["C", "2i", 0.2376, 0.4639, 0.9643], ["C", "2i", 0.2472, 0.577, 0.0386], ["C", "2i", 0.258, 0.3888, 0.6194], ["C", "2i", 0.261, 0.4753, 0.8271], ["C", "2i", 0.2821, 0.7059, 0.9725], ["C", "2i", 0.2665, 0.3528, 0.7427], ["C", "2i", 0.294, 0.6072, 0.7645], ["C", "2i", 0.3065, 0.7206, 0.8364], ["C", "2i", 0.3288, 0.8552, 0.3275], ["C", "2i", 0.35, 0.052, 0.1635], ["C", "2i", 0.4354, 0.9258, 0.2311], ["H", "2i", 0.0958, 0.9288, 0.6943], ["H", "2i", 0.0569, 0.8521, 0.4277], ["H", "2i", 0.0801, 0.6309, 0.6135], ["H", "2i", 0.0929, 0.1996, 0.1363], ["H", "2i", 0.2081, 0.448, 0.2177], ["H", "2i", 0.213, 0.362, 1.0128], ["H", "2i", 0.1039, 0.6571, 0.2492], ["H", "2i", 0.2871, 0.5568, 0.4681], ["H", "2i", 0.2902, 0.7958, 0.0287], ["H", "2i", 0.3357, 0.819, 0.7841], ["H", "2i", 0.3475, 0.5586, 0.202], ["H", "2i", 0.3934, 0.7608, 0.3834], ["H", "2i", 0.4315, 0.1087, 0.0891], ["O", "2i", 0.3261, 0.6217, 0.6293], ["Se", "2i", 0.3007, 0.145, 0.807], ["I", "2i", 0.2847, 0.23, 0.4759]], "relaxed_in": "r²SCAN+rVV10", "before_relaxation": {"source": "a measured one from the Crystallography Open Database", "space_group": "P-1", "cell": {"a": 8.457, "b": 9.249, "c": 10.867, "alpha": 85.59, "beta": 70.7, "gamma": 68.78}, "sites": [["C", "2i", 0.0664, 0.0245, 0.2814], ["C", "2i", 0.1449, 0.9072, 0.3512], ["C", "2i", 0.1692, 0.0918, 0.19], ["C", "2i", 0.2284, 0.5492, 0.169], ["C", "2i", 0.2358, 0.547, 0.5758], ["C", "2i", 0.2486, 0.4559, 0.9515], ["C", "2i", 0.2496, 0.5682, 0.0258], ["C", "2i", 0.2654, 0.384, 0.6163], ["C", "2i", 0.2706, 0.4667, 0.8183], ["C", "2i", 0.2784, 0.698, 0.9625], ["C", "2i", 0.2796, 0.3464, 0.7342], ["C", "2i", 0.2947, 0.6006, 0.7602], ["C", "2i", 0.3006, 0.7144, 0.8313], ["C", "2i", 0.326, 0.8564, 0.3305], ["C", "2i", 0.3518, 0.0421, 0.1662], ["C", "2i", 0.432, 0.923, 0.2362], ["H", "2i", 0.0565, 0.9421, 0.7036], ["H", "2i", 0.0745, 0.8613, 0.4134], ["H", "2i", 0.1081, 0.6068, 0.6047], ["H", "2i", 0.1158, 0.1721, 0.1433], ["H", "2i", 0.1156, 0.5373, 0.2142], ["H", "2i", 0.2324, 0.3675, 0.9918], ["H", "2i", 0.2319, 0.6393, 0.2047], ["H", "2i", 0.28, 0.5471, 0.4813], ["H", "2i", 0.2827, 0.7752, 0.0099], ["H", "2i", 0.3195, 0.8019, 0.791], ["H", "2i", 0.3243, 0.4588, 0.179], ["H", "2i", 0.3775, 0.7778, 0.3794], ["H", "2i", 0.421, 0.0884, 0.1032], ["O", "2i", 0.3239, 0.6192, 0.6286], ["Se", "2i", 0.3158, 0.1404, 0.795], ["I", "2i", 0.2805, 0.2317, 0.4777]]}}, "values": {"formation_energy_eV_per_atom": 0.005, "energy_above_hull_meV_per_atom": 218, "cohesive_energy_eV_per_atom": 5.02, "band_gap_eV": 2.65, "gap_is_direct": false, "least_direct_gap_eV": 2.7, "density_g_per_cm3": 2.05, "volume_Å3_per_atom": 10.82, "magnetic_order": "none", "formation_energy_with_spin_orbit_eV_per_atom": 0.006, "band_gap_with_spin_orbit_eV": 2.64, "least_direct_gap_with_spin_orbit_eV": 2.69, "covalent_groups_of_non_metals_per_formula_unit": {"C16H13IOSe": 1}, "dimensions_of_bonding": 0, "is_polar": false, "nearest_neighbours_Å": {"C–H": 1.08, "C–C": 1.34, "C–O": 1.37, "C–Se": 1.92, "C–I": 2.08}, "neighbours": {"C1, C2, C3, C6, C10, C13, C14 and C15": "1 H at 1.08 to 1.09 Å and 2 C at 1.39 to 1.40 Å (C–C–C 119 to 122°)", "C4": "3 H at 1.09 Å and 1 C at 1.50 Å", "C5": "2 H at 1.09 and 1.10 Å (109° apart), 1 O at 1.43 Å and 1 C at 1.50 Å (O–C–C 111°)", "C7 and C9": "3 C at 1.39 to 1.50 Å", "C8": "2 C at 1.34 and 1.50 Å (119° apart) and 1 I at 2.08 Å", "C11 and C16": "2 C at 1.34 to 1.46 Å (118 to 120° apart) and 1 Se at 1.92 Å", "C12": "1 O at 1.37 Å and 2 C at 1.39 and 1.40 Å", "H1, H2, H3, H4, H5, H6, H7, H8, H9, H10, H11, H12 and H13": "1 C at 1.08 to 1.10 Å", "O": "2 C at 1.37 and 1.43 Å (114° apart)", "Se": "2 C at 1.92 Å (96° apart)", "I": "1 C at 2.08 Å"}, "lowest_mixture_of_other_formulas": [{"formula": "CH4", "space_group": "I-43m", "share_of_atoms": 0.417, "formation_energy_eV_per_atom": -0.258, "structure_is_from": "the Materials Project"}, {"formula": "C", "share_of_atoms": 0.417}, {"formula": "(H3O)I·2H2O", "space_group": "Cc", "share_of_atoms": 0.115, "formation_energy_eV_per_atom": -0.923, "structure_is_by_analogy": true}, {"formula": "SeI3", "space_group": "C2/m", "share_of_atoms": 0.028, "formation_energy_eV_per_atom": -0.006, "structure_is_from": "OQMD"}, {"formula": "Se", "share_of_atoms": 0.024}], "energy_above_that_mixture_meV_per_atom": 218}, "measured": ["The calculation began from the structure of COD 4024510 (Journal of Organic Chemistry, 2009, doi:10.1021/jo900307k)."], "notes_on_the_results": {"notes": ["DFT reaches this structure both by itself and after a learned potential has taken the relaxation's first steps. No distortion of lower symmetry was looked for, except any that an order of spins or orbitals brings, so the crystal may be unstable against one.", "Its volume ends 7% smaller than in the measured structure from which it began. The calculation leaves out thermal and zero-point expansion.", "The strongest bonds, judged by their lengths, form separate C₁₆H₁₃OSeI groups, and the shortest contact between those is H–H at 2.20 Å. Between atoms other than H it is C–C at 3.26 Å.", "The formation energy is relative to graphite, H₂ molecules, O₂ molecules, trigonal Se and solid I₂.", "No moments survive from a start with parallel spins.", "The band gap is indirect, from a point near k = (0.4, 0.33, 0.67) to a point near k = (0.06, 0.19, 0.18). The least direct gap lies at a point near k = (−0.03, 0.05, 0.07). Here k is in the reciprocal axes of the conventional cell."]}, "run_times": {"relaxation_and_ground_state": ["The learned potential PET-MAD, first guess at the structure, which DFT may not use (64 atoms): 38 s on 4 vCPUs (Intel Xeon).", "r²SCAN+rVV10 single point, 3 runs (64 atoms): from 11 s to 17 s (both of those: 18 k-points, spin-polarised) on 16 vCPUs, summing to 39 s.", "r²SCAN+rVV10 relaxation, 4 runs (64 atoms): from 7 s (18 k-points, 2 steps) to 62 s (12 k-points, 14 steps) on 16 vCPUs, summing to 2.3 min.", "r²SCAN+rVV10 single point with band energies, 3 runs (64 atoms, 18 k-points): from 15 s (bands at 30 k-points) to 45 s (bands at 48 k-points) on 16 vCPUs, summing to 76 s.", "r²SCAN+rVV10+SOC single point with band energies (64 atoms, 12 k-points, bands at 15 k-points): 26 s on 16 vCPUs (AMD EPYC).", "Together these used 77 vCPU-minutes."]}}